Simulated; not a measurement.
{"formula": "ZnAlF5·2H2O", "space_group": "Imma", "property": "lattice thermal conductivity", "of": {"temperature_K": 600}, "method": {"name": "the phonons' Boltzmann equation with three-phonon, four-phonon and isotope scattering, and wave-like tunnelling between branches, on forces from r²SCAN", "program": "The DFT code, phono3py 4.13 and FourPhonon 1.3, with our own scripts for the force constants", "known_error": "In our tests near 300 K, some in PBEsol, crystals that were too anharmonic for this method or had imaginary modes came out at 0.3 to 4 times the measured value."}, "notes": ["The crystal is taken as perfectly ordered, and any mixing of its elements on one kind of site, as in a solid solution, would usually lower the conductivity, and greatly if their masses differ widely.", "An element's sites are numbered in the order in which the structure lists them.", "Wavevectors q are in the reciprocal axes of the conventional cell. After ≡ comes the shortest equivalent one.", "The remaining notes are on the crystal's structure and ground state.", "The gap in r²SCAN is typically 20 to 30% too narrow, by our tests."], "caution": "Some of these results are doubtful; see the notes after them.", "structure": {"cell": {"a": 7.183, "b": 10.399, "c": 6.44}, "sites": [["Zn", "4a", 0, 0, 0], ["Al", "4c", 0.25, 0.25, 0.25], ["O", "8h", 0, 0.0687, 0.7067], ["H", "16j", 0.1082, 0.0905, 0.6231], ["F", "4e", 0, 0.25, 0.3131], ["F", "16j", 0.2131, 0.1277, 0.0571]], "relaxed_in": "r²SCAN", "starting_structure": "a calculated one from the Materials Project"}, "values": {"conductivity_W_per_m_K": null}, "ground_state": {"method": "r²SCAN", "program": "dft", "energy_above_hull_meV_per_atom": 0, "magnetic_order": "none"}, "notes_on_the_results": {"notes": ["The conductivity isn't settled, since at 600 K the calculated widths of its phonons are on average 97.7% of their frequencies, counting none as over 100%, and we trust this perturbation theory only up to 8%. Without four-phonon scattering, whose calculated rates are unsure once they are so high, the mean width would be 11.0%. The fitted force constants give no imaginary phonon.", "The solution itself came to 1.02 W/(m K), as a mean over directions. That and the figures below may be far off, and count as no values. In our tests, crystals that were too anharmonic mostly came out at 0.4 to 0.9 times their measured conductivities, but CuI at 4 times. The force constants were fitted to the forces in 54 randomly displaced supercells, with Born charges found by perturbation theory with r²SCAN.", "By direction, the solution came to 1.89 W/(m K) along a, 0.26 along b and 0.91 along c.", "The heat capacity is 3.60 MJ/(m³ K). In displacements as large as classical thermal motion's, the cubic forces are 26% of the harmonic ones. The strongest bonds set that figure, which says little of a loosely held atom. Over all the modes, most of which carry little heat, the phonons' widths are on average 97.7% of their frequencies, and would be 11.0% without four-phonon scattering. Four-phonon collisions make 94% of the scattering of those that carry the heat.", "Half of the heat is carried by phonons below 88 cm⁻¹, and nine tenths below 317, in a spectrum that reaches 3665 and whose widest gap runs from 1713 to 3562. Half is carried by free paths of over 0.06 nm, in modes that hold 0.72% of the heat capacity. Half is carried by phonons that are faster than 2.8 km/s, and half by those that live longer than 0.03 ps. These medians follow whichever modes still carry the heat, so more scattering can raise them. Those figures are of the mean over directions. In the worst one, half of the heat is carried by modes that hold 0.05% of the heat capacity, and the carriers' velocities have a median component that way of 3.1 km/s, and their lifetimes a median of 0.18 ps. In the best, those are 1.4%, 1.9 km/s and 0.02 ps.", "By frequency, in steps of 100 cm⁻¹ from zero, the shares of the heat are 51, 20, 19, 2, 2 and 2%, with 4% above 600. By branch, counted from the lowest at each wavevector, the first 6 carry 15, 31, 3, 2, 1 and 1%, and the other 72 together 49%.", "These are the 8 modes with the largest shares of the heat on this mesh of 210 wavevectors, each with its number of equivalent wavevectors, its frequency, speed and lifetime, and their joint share: branch 2 at q = (0, 1/3, 1/7), ×4, 49 cm⁻¹, 3.5 km/s, 0.21 ps, 10.5%; branch 2 at q = (0, 1/3, 0), ×2, 41 cm⁻¹, 3.8 km/s, 0.27 ps, 9.9%; branch 2 at q = (1/5, 0, 0), ×2, 35 cm⁻¹, 3.5 km/s, 0.17 ps, 4.7%; branch 1 at q = (1/5, 0, 1/7), ×4, 38 cm⁻¹, 3.0 km/s, 0.13 ps, 4.1%; branch 1 at q = (0, 1/3, 0), ×2, 36 cm⁻¹, 3.0 km/s, 0.15 ps, 3.4%; branch 1 at q = (0, 0, 1/7), ×2, 26 cm⁻¹, 3.5 km/s, 0.14 ps, 2.8%; branch 2 at q = (0, 0, 1/7), ×2, 27 cm⁻¹, 3.7 km/s, 0.12 ps, 2.6%; branch 1 at q = (1/5, 1/3, 1/7), ×8, 47 cm⁻¹, 2.8 km/s, 0.04 ps, 1.8%. The modes nearest Γ also stand for the longer waves that the mesh misses, so their shares, and those of the lowest frequencies, depend on the mesh. The four-phonon rates are sampled at random, so the lifetime and share of a mode that is scattered mostly that way can be far off.", "It would be the same with one isotope of each element, and the same by relaxation times. Tunnelling between modes gives 99% of it, or 1.0 W/(m K), which is left out of the shares of the heat above. In grains of 100 nm, whose walls scatter every phonon, it is 1.02 W/(m K), or 100% as much. That includes 1.0 W/(m K) of tunnelling, which was calculated again with the walls' scattering added to the modes' widths. Of the heat in those grains, tunnelling aside, half is carried below 90 cm⁻¹ and nine tenths below 319, and the lowest three branches carry 48%. With tunnelling, the conductivity within such a grain is 1.89 W/(m K) along a, 0.26 along b and 0.91 along c. Tunnelling isn't calculated again for the mean value with one isotope of each element, but is held at 1.0 W/(m K). No value is given without four-phonon scattering, since it came out over three times as high or unphysical, as can happen where a mode has almost no three-phonon decay on the mesh.", "By the fitted force constants, the lowest optical mode at Γ is 87 cm⁻¹, moving the atoms mostly along b, with 77% of its kinetic energy on O and 16% on Zn; and the lowest mode of the waves that double the cell, at the zone-boundary point q = (0, 0, 1) ≡ (0, 1, 0), is 45 cm⁻¹, with 42% of its kinetic energy on F (42% on F2), 40% on Zn and 15% on O. A mode can be low because its atoms are heavy, so these shares needn't show which atom is held most loosely.", "At 600 K its phonons are strongly damped. Heat then also shifts their frequencies, which is left out, and can change the value by a third or more. The widths and the four-phonon share may be too high, and the conductivity too low, since the crystal has stiff bonds, with phonons up to 3665 cm⁻¹, and where such bonds swing, as in a molecular ion, this method can overstate four-phonon scattering. Hydrogen's zero-point motion is large, and its effect on the force constants is left out. In our test, r²SCAN gave LiH 1.5 times its measured conductivity, and NaH 3 times a pressed pellet's.", "A separate calculation of its harmonic spectrum, by frozen waves, found no imaginary mode at its own wavevectors."]}, "run_times": {"this_property": ["Drawing of randomly displaced supercells: 3 s on 4 vCPUs (AMD EPYC).", "r²SCAN single point, 54 runs: from 7 s (78 atoms, 2×2×2 k-mesh) to 18 s (130 atoms, 2×2×2 k-mesh) on 16 vCPUs (AMD EPYC), summing to 9.6 min.", "r²SCAN single point, 4 runs: from 13 s to 16 s (both of those: 78 atoms, 4 k-points) on 4 vCPUs (AMD EPYC), summing to 59 s.", "r²SCAN DFPT permittivity and Born charges with their ground state (26 atoms, 48 k-points, further k-points of its own for the field's response): 13 s on 16 vCPUs (AMD EPYC).", "phono3py and FourPhonon, phonon Boltzmann transport with three-phonon scattering and randomly sampled four-phonon processes, after a fit of force constants to given forces (26 atoms, 210 three-phonon q-points): 3.8 min on 16 vCPUs (AMD EPYC).", "Together these used 3.7 vCPU-hours."]}}